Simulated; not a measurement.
{"formula": "Li3Y3ZrSe8", "space_group": "R-3m", "property": "Bader charges", "method": {"name": "r²SCAN, with Bader's analysis of the density", "program": "our DFT code", "known_error": "In our tests on over 100 crystals, our DFT code's and VASP's mean charges of an element differed by 0.01 e in the median, and by about 0.3 e at most, in perchlorates, where our DFT code's match a calculation with all the electrons."}, "notes": ["Sites are numbered by element in the order of the structure's list, and are given only where an element's atoms differ by 0.05 e or more.", "A Bader charge is not an oxidation state: in a salt it's usually smaller, and in an alloy it also counts how the atoms share the space.", "Our own script averages the atoms' charges, and gives any maximum of the density on a bond between two like atoms of a non-metal or metalloid to those atoms.", "The remaining notes are on the crystal's structure and ground state.", "The gap in r²SCAN is typically 20 to 30% too narrow, by our tests."], "values": {"mean_charges_e": {"Li": 0.91, "Y": 1.96, "Zr": 2.09, "Se": -1.34}, "charges_of_unlike_sites_e": {"Se1": -1.43, "Se2": -1.31}, "mean_basin_volumes_Å3": {"Li": 4.0, "Y": 15.0, "Zr": 13.4, "Se": 36.6}}, "structure": {"cell": {"a": 8.056, "c": 19.443}, "sites": [["Li", "9d", 0.5, 0, 0.5], ["Y", "9e", 0.5, 0, 0], ["Zr", "3a", 0, 0, 0], ["Se", "6c", 0, 0, 0.249], ["Se", "18h", 0.1589, 0.8411, 0.0811]], "relaxed_in": "r²SCAN", "starting_structure": "a calculated one from the Alexandria database"}, "ground_state": {"method": "r²SCAN", "program": "our DFT code", "energy_above_hull_meV_per_atom": 4, "magnetic_order": "none"}, "run_times": {"this_property": ["Our DFT code, r²SCAN single point with Bader charges (15 atoms, 5×5×5 k-mesh): 31 s on 4 vCPUs (Intel Xeon)."]}}